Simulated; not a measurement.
{"formula": "Tb3Cu4Sn4", "space_group": "Immm", "property": "optical response and colour of a metal", "method": {"name": "r²SCAN", "program": "our DFT code", "known_error": "In our tests on 21 metals, its reflectance near 633 nm missed the measured one by 4 percentage points in the median, but by 19 to 28 in copper, TiN and AuAl₂, and in an earlier test by 38 in VN."}, "notes": ["The spectrum is that of independent particles, without local fields or spin–orbit coupling. The free electrons' damping isn't calculated, but taken as 0.1 eV. The transitions between bands are smeared by 0.1 eV, and their lifetimes, which would smooth peaks and dips, are left out.", "A reflectance is a flat surface's at normal incidence, and the colour is that of its mirror reflection in daylight. They and ε are means over polarisations. The film is free-standing and has that mean ε, and the sunlight is AM1.5G. The sphere is far smaller than the wavelength, and a value for a range is a mean over photon energy. The dip is the lowest clear local minimum from 390 to 750 nm, and its place is only rough.", "r²SCAN puts the filled d bands of Cu too high, so any transitions from them begin too low, in a true metal by some tenths of an eV. The 4f electrons of Tb are held in the core, so every transition from or to them is missing.", "The lowest plasmon is taken as the first energy at which ε₁ rises through zero with an ε₂ under 2, or under 5 if that zero is sharp. The strongest peak of energy loss can lie far higher. Over 8 eV ε₁ often grazes zero, so the plasmon can be many eV wide, and another zero could have counted. Its energy hasn't been tested against measurement.", "The remaining notes are on the crystal's structure and ground state.", "Tb is calculated as trivalent, with its 4f electrons held in the core, so their moment and levels are left out. Its PAW file is pslibrary's, regenerated with an added f projector that was set by agreement with VASP.", "The ground state's values with spin–orbit coupling are our DFT code's without it, plus the changes that VASP finds in r²SCAN, since our DFT code can't add it with our PAW files that hold 4f electrons in the core."], "structure": {"cell": {"a": 4.457, "b": 6.923, "c": 14.673}, "sites": [["Tb", "2a", 0, 0, 0], ["Tb", "4j", 0.5, 0, 0.368], ["Cu", "8l", 0, 0.3139, 0.3299], ["Sn", "4h", 0, 0.2022, 0.5], ["Sn", "4i", 0, 0, 0.2164]], "relaxed_in": "r²SCAN", "starting_structure": "a calculated one from the Materials Project"}, "values": {"unscreened_plasma_energy_of_free_electrons_eV": 3.15, "least_unscreened_plasma_energy_over_polarisations_eV": 2.49, "polarisation_of_plasmon_and_onset": "along a", "lowest_plasmon_eV": 14.25, "interband_onset_eV": null, "reflectance_percent": {"450 nm": 49, "550 nm": 48, "633 nm": 47, "650 nm": 48}, "permittivity_at_633_nm": {"ε1": 5.5, "ε2": 17}, "dip_in_reflectance": {"wavelength_nm": 610, "reflectance_percent": 45}, "interband_ε2": {"0.5 eV": 32, "0.75 eV": 23, "1 eV": 18, "1.25 eV": 18, "1.5 eV": 24, "2 eV": 16, "3 eV": 17, "5 eV": 8.9}, "colour_CIELAB": {"L*": 75, "a*": -1, "b*": -2, "C*": 2}, "sunlight_absorbed_by_an_opaque_piece_percent": 50, "daylight_through_a_10_nm_film_percent": 24, "width_of_hyperbolic_range_eV": 0.0, "absorption_of_a_small_sphere_in_water_um2_per_um3": {"400 to 700 nm": 12, "700 to 1350 nm": 4.9}, "mean_interband_ε2_from_800_to_2500_nm": 22}, "ground_state": {"method": "r²SCAN", "program": "our DFT code", "energy_above_hull_meV_per_atom": 0, "magnetic_order_without_4f_moments": "none"}, "notes_on_the_results": {"notes": ["The free electrons' plasma energy is 3.15 eV (3.8 along a, 3.0 along b and 2.5 along c). The plasmon is given for light polarised along a, where the crystal conducts best. That polarisation's ε₁ first rises through zero at 0.88 eV, but with an ε₂ of 20 that is too damped to count as a plasmon. The lowest zero that is sharp, or has little loss, is the plasmon at 14.25 eV.", "Up to 8 eV, the mean ε₂ of the transitions between bands has a local peak of 23 at 1.5 eV. For light polarised along a, the ε₂ of the transitions between bands is already over 1 at 0.3 eV, the lowest energy that is looked at, so no onset is given. A clear window, in which it stays under 1 just above the plasmon, is looked for only where the plasmon lies under 5 eV.", "At 633 nm, depending on the polarisation, it reflects 45% along a, 49% along b and 46% along c, a contrast of 4 points.", "The absorption of a small sphere of it in water has no strong, clear peak between 0.5 and 5 eV, but rises to 60 μm² per μm³ by 5 eV. The sphere's plasmon needs ε₁ near −3.5 and a small ε₂.", "From 2.95 eV to 3.97 eV, ε₁ is negative for one polarisation and positive for another, and that is the widest of several such stretches. But to count as hyperbolic it has to be larger in size than ε₂ in both, and no such range is 0.05 eV wide. Within that stretch it comes nearest at 3.24 eV, where ε is 2.9 + 16i along a, −3.3 + 18i along b and −0.14 + 15i along c."]}, "run_times": {"this_property": ["Our DFT code, r²SCAN single point with independent-particle optics (11 atoms, 320 k-points, 80 empty bands): 39 min on 4 vCPUs (AMD EPYC)."]}}